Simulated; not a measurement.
{"formula": "Li2ThCl8", "space_group": "C2/m", "property": "Bader charges", "method": {"name": "r²SCAN+rVV10, with Bader's analysis of the density", "program": "our DFT code", "known_error": "In our tests on over 100 crystals, our DFT code's and VASP's mean charges of an element differed by 0.01 e in the median, and by about 0.3 e at most, in perchlorates, where our DFT code's match a calculation with all the electrons."}, "notes": ["Sites are numbered by element in the order of the structure's list, and are given only where an element's atoms differ by 0.05 e or more.", "A Bader charge is not an oxidation state: in a salt it's usually smaller, and in an alloy it also counts how the atoms share the space.", "Our own script averages the atoms' charges, and gives any maximum of the density on a bond between two like atoms of a non-metal or metalloid to those atoms.", "The values leave out spin–orbit coupling.", "The remaining notes are on the crystal's structure and ground state.", "The gap of a halide in r²SCAN+rVV10 is typically 25 to 35% too narrow, by our tests."], "structure": {"cell": {"a": 10.534, "b": 10, "c": 6.606, "beta": 112.78}, "sites": [["Li", "4i", 0.1983, 0, 0.6716], ["Th", "2a", 0, 0, 0], ["Cl", "4i", 0.2431, 0, 0.3539], ["Cl", "4i", 0.4562, 0, 0.8346], ["Cl", "8j", 0.1015, 0.1762, 0.7958]], "relaxed_in": "r²SCAN+rVV10", "starting_structure": "a calculated one from the Alexandria database"}, "values": {"mean_charges_e": {"Li": 0.9, "Th": 2.62, "Cl": -0.55}, "charges_of_unlike_sites_e": {"Cl1": -0.72, "Cl2": -0.04, "Cl3": -0.73}, "mean_basin_volumes_Å3": {"Li": 3.7, "Th": 20.2, "Cl": 34.4}}, "ground_state": {"method": "r²SCAN+rVV10", "program": "our DFT code", "energy_above_hull_meV_per_atom": 116, "magnetic_order": "none"}, "notes_on_the_results": {"notes": ["The basins leave out 6% of the cell, where the density is under 0.001 electrons per bohr³."]}, "run_times": {"this_property": ["Our DFT code, r²SCAN+rVV10 single point with Bader charges (11 atoms, 120 k-points): 6 s on 16 vCPUs (Intel Xeon)."]}}